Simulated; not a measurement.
{"formula": "CsPb2TiCl8", "space_group": "P-1", "property": "band gap", "method": {"name": "HSE06, without phonons or spin–orbit coupling, but for the values that name the coupling", "program": "dft", "known_error": "In our tests on 44 magnetic insulators of 3d metals, HSE06 missed the measured gap, mostly an edge of absorption, by 0.7 eV on average, and was usually too wide."}, "notes": ["The least direct gap is taken within one spin.", "Excitations within a partly filled d shell can absorb light far below this gap.", "That is with the moments along c, and is only an estimate, since a magnet's band edges may be other states in the two methods.", "Coordinates of k are in the reciprocal axes of the conventional cell.", "The remaining notes are on the crystal's structure and ground state.", "r²SCAN+U+rVV10 can choose the wrong magnetic order, or give one to a crystal that really has none.", "A U can give moments to a compound with one d electron that really has none, as it does the metal SrVO₃, and VO₂, whose ions really pair."], "caution": "The crystal's structure or ground state is in some doubt; see the notes after the results.", "values": {"band_gap_eV": 2.58, "gap_type": "indirect", "valence_top_at": "zone-boundary point k = (0.5, 0, −0.5)", "conduction_bottom_at": "zone-boundary point k = (0, 0, 0.5)", "least_direct_gap_eV": 2.69, "least_direct_gap_at": "zone-boundary point k = (0, 0, 0.5)", "band_gap_with_spin_orbit_eV": 2.54, "sizes_of_the_largest_moments_within_atomic_spheres_μB": {"Ti": 0.82}}, "structure": {"cell": {"a": 6.734, "b": 6.578, "c": 8.247, "alpha": 72.29, "beta": 90.92, "gamma": 91.74}, "sites": [["Cs", "1a", 0, 0, 0], ["Pb", "2i", 0.4622, 0.4586, 0.2658], ["Ti", "1g", 0, 0.5, 0.5], ["Cl", "2i", 0.0389, 0.421, 0.2274], ["Cl", "2i", 0.2532, 0.7786, 0.4071], ["Cl", "2i", 0.2499, 0.2417, 0.6261], ["Cl", "2i", 0.4743, 0.7734, 0.9604]], "relaxed_in": "r²SCAN+U+rVV10 (U = 1.4 eV on Ti)", "starting_structure": "a calculated one from the Alexandria database"}, "ground_state": {"method": "r²SCAN+U+rVV10", "program": "dft", "energy_above_hull_meV_per_atom": 40, "band_gap_eV": 1.69, "band_gap_with_spin_orbit_eV": 1.65, "magnetic_order": "ferromagnetic", "kind_of_order_is_decided_in_this_method": false}, "notes_on_the_results": {"notes": ["Both edges belong to the majority spin.", "The gap with spin–orbit coupling is HSE06's, less the 0.04 eV that the coupling takes from the gap in r²SCAN+U+rVV10 on this structure.", "The remaining notes are on the crystal's structure and ground state.", "The magnetic order is undecided, since the lowest states are too close to rank with confidence.", "The gap depends on the order: in r²SCAN+U+rVV10 and on the same k-points, another state, with opposed spins and no net moment, has a gap that is 0.06 eV wider."]}, "run_times": {"this_property": ["HSE06 single point with band energies (12 atoms, 24 k-points, bands at 4 k-points, spin-polarised): 29 s on 16 vCPUs (AMD EPYC)."]}}